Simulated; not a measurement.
{"formula": "C5H4AgF3N2O3S", "space_group": "C2/c", "property": "orbital make-up of the electronic states", "method": {"name": "r²SCAN+rVV10, with Löwdin's projections of the states", "program": "our DFT code", "known_error": "In our tests on 61 crystals, our DFT code and VASP agreed within 0.05 eV on a centre and 1 point on a share nine times in ten, but another choice of orbitals often changes a share by 10 to 60% of itself, and typically moves a centre by 0.1 eV, or by 0.3 for an early metal's d and 0.7 for a metal's p."}, "notes": ["Our DFT code projects the states on free atoms' orbitals, made orthogonal by Löwdin's method, and our own script averages over energy, so counts and shares are approximate.", "A shell's centre is the mean energy of the middle 80% of its filled states, over all its element's atoms, and its marks are the means around their 10% and 90% points. Its count includes its share of the bonds, so a formally empty shell has one too.", "Energies are from the valence-band top, and states are counted down to −12 eV. A shell may have gaps between its marks, so its centre is a mean and needn't be a level. Weight in a distant band can pull a mark far out, and the centre too.", "The shares of the highest filled and the lowest empty state are means over any states that are degenerate with them. Those within 0.3 eV can differ, since a flatter band nearby can outweigh that state.", "The rest of the states lies in shells that aren't named, such as most elements' outer s, or in no orbital, as between the atoms. Most metals' empty p shells aren't projected on, so their neighbours' counts and shares take in part of that weight.", "The remaining notes are on the crystal's structure and ground state.", "r²SCAN+rVV10 puts Cu's and Ag's filled d levels too high, so such a compound's gap is typically 0.6 to 1.1 eV too narrow, and can close."], "caution": "Some of these results are doubtful; see the notes after them.", "structure": {"cell": {"a": 17.877, "b": 5.166, "c": 18.887, "beta": 92.52}, "sites": [["Ag", "8f", 0.219, 0.1046, 0.2145], ["C", "8f", 0.0403, 0.1917, 0.6308], ["C", "8f", 0.119, 0.1737, 0.4233], ["C", "8f", 0.1313, 0.1959, 0.3513], ["C", "8f", 0.1505, 0.0348, 0.959], ["C", "8f", 0.1919, 0.2082, 0.9201], ["O", "8f", 0.1157, 0.4293, 0.0775], ["O", "8f", 0.134, 0.4777, 0.7049], ["O", "8f", 0.1845, 0.1849, 0.6169], ["N", "8f", 0.1722, 0.0255, 0.3171], ["N", "8f", 0.2021, 0.1781, 0.8514], ["H", "8f", 0.0855, 0.3159, 0.4498], ["H", "8f", 0.1092, 0.3527, 0.3186], ["H", "8f", 0.1434, 0.0679, 0.0147], ["H", "8f", 0.2182, 0.3786, 0.9436], ["S", "8f", 0.1281, 0.3797, 0.6326], ["F", "8f", 0.0178, 0.343, 0.8534], ["F", "8f", 0.0263, 0.0947, 0.5658], ["F", "8f", 0.0439, -0.0033, 0.6771]], "relaxed_in": "r²SCAN+rVV10", "starting_structure": "a measured one from the Crystallography Open Database"}, "values": {"filled_shells": {"Ag 4d": {"electrons_per_atom": 9.8, "centre_eV": -2.37, "lower_mark_eV": -4.1, "upper_mark_eV": -1.0}, "C 2p": {"electrons_per_atom": 2.3, "centre_eV": -6.21, "lower_mark_eV": -9.9, "upper_mark_eV": -3.0}, "O 2p": {"electrons_per_atom": 4.8, "centre_eV": -4.19, "lower_mark_eV": -7.7, "upper_mark_eV": -1.9}, "N 2p": {"electrons_per_atom": 3.0, "centre_eV": -5.33, "lower_mark_eV": -8.6, "upper_mark_eV": -2.1}, "H 1s": {"electrons_per_atom": 0.6, "centre_eV": -6.82, "lower_mark_eV": -9.3, "upper_mark_eV": -4.2}, "S 3p": {"electrons_per_atom": 1.4, "centre_eV": -7.34, "lower_mark_eV": -11.0, "upper_mark_eV": -5.5}, "F 2p": {"electrons_per_atom": 5.1, "centre_eV": -7.09, "lower_mark_eV": -10.6, "upper_mark_eV": -5.2}}, "shares_within_0.3_eV_of_the_valence_band_top_percent": {"Ag 4d": 53, "N 2p": 20, "O 2p": 7, "C 2p": 4, "H 1s": 1, "the rest": 15}, "shares_within_0.3_eV_of_the_conduction_band_bottom_percent": {"C 2p": 47, "N 2p": 47, "Ag 4d": 2, "the rest": 4}, "shares_of_the_highest_filled_state_percent": {"Ag 4d": 52, "N 2p": 21, "O 2p": 8, "C 2p": 4, "H 1s": 1, "the rest": 15}, "shares_of_the_lowest_empty_state_percent": {"N 2p": 48, "C 2p": 46, "Ag 4d": 2, "the rest": 4}}, "ground_state": {"method": "r²SCAN+rVV10", "program": "our DFT code", "energy_above_hull_meV_per_atom": 325, "magnetic_order": "none"}, "notes_on_the_results": {"notes": ["What a shell has below the lowest energy that is counted, as in the 2s bands of N, O and F, is left out, so its count can be short. That limit may run through a band here, so the marks and centres of S 3p and F 2p may depend on it.", "The remaining notes are on the crystal's structure and ground state.", "Its volume ends 9% smaller than in the measured structure from which it began. The calculation leaves out thermal and zero-point expansion."]}, "run_times": {"this_property": ["Our DFT code, r²SCAN+rVV10 single point with density of states (76 atoms, 75 k-points, 363-point k-mesh for the density of states): 2.7 min on 16 vCPUs (AMD EPYC)."]}}